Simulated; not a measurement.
{"formula": "C22H18", "space_group": "P-1", "property": "Bader charges", "method": {"name": "r²SCAN+rVV10, with Bader's analysis of the density", "program": "our DFT code", "known_error": "In our tests on over 100 crystals, our DFT code's and VASP's mean charges of an element differed by 0.01 e in the median, and by about 0.3 e at most, in perchlorates, where our DFT code's match a calculation with all the electrons."}, "notes": ["Sites are numbered by element in the order of the structure's list, and are given only where an element's atoms differ by 0.05 e or more.", "A Bader charge is not an oxidation state: in a salt it's usually smaller, and in an alloy it also counts how the atoms share the space.", "Our own script averages the atoms' charges, and gives any maximum of the density on a bond between two like atoms of a non-metal or metalloid to those atoms.", "The remaining notes are on the crystal's structure and ground state.", "In a crystal of molecules, the gap in r²SCAN+rVV10 was typically 35 to 45% narrower than by G₀W₀ in our tests."], "structure": {"cell": {"a": 5.32, "b": 5.711, "c": 12.046, "alpha": 87.65, "beta": 76.59, "gamma": 66.63}, "sites": [["C", "2i", 0.0449, -0.0028, 0.3273], ["C", "2i", 0.0569, 0.3657, 0.2664], ["C", "2i", 0.0344, 0.7352, 0.6146], ["C", "2i", 0.0697, 0.0514, 0.1], ["C", "2i", 0.1071, 0.7518, 0.9538], ["C", "2i", 0.1363, 0.0993, 0.2067], ["C", "2i", 0.1771, 0.8023, 0.0516], ["C", "2i", 0.2723, 0.1766, 0.4026], ["C", "2i", 0.3515, 0.9086, 0.3441], ["C", "2i", 0.3644, 0.2757, 0.2833], ["C", "2i", 0.4435, 0.0081, 0.2251], ["H", "2i", 0.0608, 0.4508, 0.7646], ["H", "2i", 0.084, 0.1142, 0.6566], ["H", "2i", 0.1902, 0.5568, 0.9186], ["H", "2i", 0.2266, 0.6338, 0.5498], ["H", "2i", 0.314, 0.6458, 0.0921], ["H", "2i", 0.3272, 0.2085, 0.4806], ["H", "2i", 0.3679, 0.093, 0.8413], ["H", "2i", 0.4696, 0.7254, 0.3752], ["H", "2i", 0.4939, 0.3864, 0.2652]], "relaxed_in": "r²SCAN+rVV10", "starting_structure": "a measured one from the Crystallography Open Database"}, "values": {"mean_charges_e": {"C": -0.03, "H": 0.03}, "charges_of_unlike_sites_e": {"C1": -0.03, "C2": -0.04, "C3": -0.03, "C4": -0.01, "C5": -0.05, "C6": 0.02, "C7": -0.06, "C8": -0.03, "C9": -0.03, "C10": -0.02, "C11": -0.04}, "mean_basin_volumes_Å3": {"C": 9.6, "H": 6.4}}, "ground_state": {"method": "r²SCAN+rVV10", "program": "our DFT code", "energy_above_hull_meV_per_atom": 421, "magnetic_order": "none"}, "notes_on_the_results": {"notes": ["The remaining notes are on the crystal's structure and ground state.", "Its volume ends 8% smaller than in the measured structure from which it began. The calculation leaves out thermal and zero-point expansion."]}, "run_times": {"this_property": ["Our DFT code, r²SCAN+rVV10 single point with Bader charges (40 atoms, 126 k-points): 20 s on 16 vCPUs (AMD EPYC)."]}}